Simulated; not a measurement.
{"formula": "Ca6Ag5Sn", "space_group": "Immm", "property": "electric field gradients and quadrupole couplings", "method": {"name": "r²SCAN", "program": "dft", "known_error": "In our tests on 74 crystals, 83 quadrupole couplings of various elements lay typically 10% from the measured ones, and within 25% four times in five, though small ones can be far off."}, "notes": ["The gradients are for atoms at rest. Vzz is the tensor's principal value of largest size. A coupling is the size of eQVzz/h, for the isotope's tabulated quadrupole moment Q (Stone, IAEA, INDC(NDS)-0833, 2021). A site's number counts its element's sites in the structure's order.", "Spin–orbit coupling is left out, which can move the gradients at and beside Sn. In our tests it moved some heavy elements' by next to nothing, and Bi's in Bi₂Se₃ by over half."], "caution": "Some of these results are doubtful; see the notes after them.", "values": {"sites": {"Ca1": {"Vzz_1e21_V_per_m2": 0.89, "asymmetry": 0.13, "Vzz_axis": "along c", "isotope": "43Ca", "quadrupole_coupling_size_MHz": 0.881, "highest_NQR_line_MHz": 0.188}, "Ca2": {"Vzz_1e21_V_per_m2": -0.94, "asymmetry": 0.36, "Vzz_axis": "along its bonds to Ag and Sn", "isotope": "43Ca", "quadrupole_coupling_size_MHz": 0.931, "highest_NQR_line_MHz": 0.197}, "Ag1": {"Vzz_1e21_V_per_m2": -2.34, "asymmetry": 0.85}, "Ag2": {"Vzz_1e21_V_per_m2": 1.25, "asymmetry": 0.35}, "Ag3": {"Vzz_1e21_V_per_m2": 0.69, "asymmetry": 0.11}, "Sn": {"Vzz_1e21_V_per_m2": -7.09, "asymmetry": 0.38}}}, "structure": {"cell": {"a": 5.163, "b": 7.589, "c": 15.659}, "sites": [["Ca", "4g", 0, 0.2456, 0], ["Ca", "8l", 0, 0.2512, 0.3328], ["Ag", "2b", 0, 0.5, 0.5], ["Ag", "4i", 0, 0, 0.1662], ["Ag", "4j", 0.5, 0, 0.3332], ["Sn", "2c", 0.5, 0.5, 0]], "relaxed_in": "r²SCAN", "starting_structure": "a calculated one from the Alexandria database"}, "ground_state": {"method": "r²SCAN", "program": "dft", "energy_above_hull_meV_per_atom": 44, "magnetic_order": "none"}, "notes_on_the_results": {"notes": ["At Ag1, Ag2, Ag3 and Sn, a coarser mesh of k-points may change the gradient by up to a quarter, or by 0.04 × 10²¹ V/m² where it is small.", "Where the asymmetry is near 1, Vzz's sign and axis say little.", "The remaining notes are on the crystal's structure and ground state.", "The crystal's relaxation began in space group C2/m with 12 atoms in the primitive cell, and ended within 0.03 Å of the higher symmetry of space group Immm."]}, "run_times": {"this_property": ["r²SCAN single point with electric field gradients, 2 runs (12 atoms): 18 s (320 k-points) and 25 s (648 k-points) on 16 vCPUs (AMD EPYC)."]}}